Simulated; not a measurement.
{"formula": "NbVIr2Sn2", "space_group": "Pm", "property": "band gap", "method": {"name": "HSE06, without phonons or spin–orbit coupling, but for the values that name the coupling", "program": "dft", "known_error": "In our tests on nine compounds of Pd, Pt or Ir without moments, none an oxide, fluoride or chloride, HSE06 missed the measured gap by 0.3 eV on average, either way."}, "notes": ["In our tests on eight semiconductors of Ru or Ir, HSE06's gaps were 0.3 eV wider than measured on average, and r²SCAN's were the nearer in six.", "HSE06's band edges were sought on its k-mesh, at points where the ground state's bands lie at or near their edges, and where its own levels pointed to a narrower gap. So a place that symmetry doesn't fix is usually taken from those bands, and is only rough.", "The change that spin–orbit coupling makes to the gap is from HSE06 made self-consistent with it.", "Coordinates of k are in the reciprocal axes of the conventional cell."], "values": {"band_gap_eV": 1.16, "gap_type": "indirect", "valence_top_at": "zone-boundary point k = (0, 0, 0.5)", "conduction_bottom_at": "zone-boundary point k = (0, 0.5, 0.5)", "least_direct_gap_eV": 1.34, "least_direct_gap_at": "near k = (0, 0, 0.36)", "band_gap_with_spin_orbit_eV": 1.12, "least_direct_gap_with_spin_orbit_eV": 1.27}, "structure": {"cell": {"a": 8.664, "b": 4.338, "c": 12.999, "beta": 109.47}, "sites": [["Nb", "1a", 0, 0, 0], ["Nb", "1a", 0.2509, 0, 0.4986], ["Nb", "1a", 0.5014, 0, 0.0001], ["Nb", "1b", 0.1245, 0.5, 0.7486], ["V", "1a", 0.7482, 0, 0.4967], ["V", "1b", 0.3765, 0.5, 0.25], ["V", "1b", 0.6246, 0.5, 0.7466], ["V", "1b", 0.8749, 0.5, 0.2498], ["Ir", "1a", 0.1868, 0, 0.8744], ["Ir", "1a", 0.44, 0, 0.3722], ["Ir", "1a", 0.6878, 0, 0.8715], ["Ir", "1a", 0.9345, 0, 0.3736], ["Ir", "1b", 0.0632, 0.5, 0.1283], ["Ir", "1b", 0.3166, 0.5, 0.624], ["Ir", "1b", 0.566, 0.5, 0.1274], ["Ir", "1b", 0.8081, 0.5, 0.6209], ["Sn", "1a", 0.1257, 0, 0.2512], ["Sn", "1a", 0.378, 0, 0.749], ["Sn", "1a", 0.6265, 0, 0.2502], ["Sn", "1a", 0.8701, 0, 0.7446], ["Sn", "1b", 0.2519, 0.5, 0.0032], ["Sn", "1b", 0.5015, 0.5, 0.4958], ["Sn", "1b", 0.7504, 0.5, 0.9986], ["Sn", "1b", 0.9965, 0.5, 0.4973]], "relaxed_in": "r²SCAN", "starting_structure": "a calculated one from the Open Quantum Materials Database"}, "ground_state": {"method": "r²SCAN", "program": "dft", "energy_above_hull_meV_per_atom": 30, "band_gap_eV": 0.56, "band_gap_with_spin_orbit_eV": 0.53, "magnetic_order": "none"}, "run_times": {"this_property": ["HSE06 single point with band energies (24 atoms, 36 k-points, bands at 6 k-points): 2.1 min on 32 vCPUs (Intel Xeon).", "HSE06 single point with band energies (24 atoms, 12 k-points, bands at 3 k-points): 60 s on 16 vCPUs (Intel Xeon).", "HSE06+SOC single point with band energies (24 atoms, 12 k-points, bands at 3 k-points): 10 min on 32 vCPUs (Intel Xeon).", "Together these used 7.0 vCPU-hours."]}}